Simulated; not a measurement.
{"title": "SiHCl leaving (*Si)SiHCl₂, on Si(111), with one H on each top Si atom", "sort": "elimination of a divalent product", "process": "chemical etching, by neutral molecules or atoms in a vacuum, with no ions, light or solvent", "equation": "(*Si)SiHCl₂ → *SiCl + SiHCl(g)", "notation": "A star marks an atom that is bound to the rest of the solid, a dot a dangling bond, and (g) one molecule or atom in the gas.", "surface": "Si(111), with one H on each top Si atom. In place of one H, a further Si atom with H, Cl and Cl was bound to the surface.", "series": [{"series": "A surface atom hands back one end group and leaves with two (the surface: Si(111), with one H on each top Si atom; the site: 1; the atom's end groups: HCl₂; the atom's bonds to the solid: 1; the added atom: Si)", "what_changes": "the group that moves", "here": "Cl"}, {"series": "A surface atom hands back one end group and leaves with two (the surface: Si(111), with one H on each top Si atom; the site: 1; the atom's bonds to the solid: 1; the added atom: Si; the group that moves: Cl)", "what_changes": "the atom's end groups", "here": "HCl₂"}, {"series": "A surface atom hands back one end group and leaves with two (the surface: Si(111), with one H on each top Si atom; the site: 1; the atom's end groups: HX₂; the atom's bonds to the solid: 1; the added atom: Si; the group that moves: X)", "what_changes": "the halogen X", "here": "Cl"}], "method": {"slab": "The slab was cut from the bulk crystal, with 3 bilayers and an H-capped back. The lowest bilayer and its H are held. For this record DFT relaxed all but the 27 held atoms of the slab's 75 (Si₅₅H₁₈Cl₂), in a periodic cell of 11.53 by 11.53 Å at 120° (1.15 nm²) that is 27.5 Å high. The cell's sides and the held atoms' places were set beforehand, with our DFT code, another plane-wave PAW code.", "dft": "Plane-wave PAW DFT in VASP 6.6.1, with a cutoff of 500 eV, a 2×2 mesh of k-points shifted from Γ by 0.5 and 0.5 of a step, Gaussian smearing of 0.01 eV and a dipole correction. Each gas is one molecule in a box, at the same cutoff. The PAW datasets are VASP's Cl_h, H_GW and Si, whose projectors are applied in real space on slabs. Structures were converged on r²SCAN+rVV10's own forces, to 0.03 eV/Å unless a doubt says otherwise, by our optimiser, in which a learned potential only chooses the next point. Each energy is then a single point from a fresh start, with its total moment held at a whole number. Where a closed shell on a slab had orbitals that polarise easily, or a narrow gap, a start with opposed moments was tried too, and a triplet if that won, if the gap was narrow or, in r²SCAN+rVV10, if one atom had filled and empty levels close together. A molecule with a small gap was tried at other total moments. Other methods began from r²SCAN+rVV10's moments, and on a slab kept an open shell's total. The lowest state is given, and that search can miss a lower one. The values in HSE06-D3(BJ), rev-vdW-DF2 and RPBE are such single points on r²SCAN+rVV10's structures, and not those methods' own minima or saddles. RPBE has no dispersion term, so can put a state that dispersion binds, as it does a large adsorbed molecule, far too high. Short launches in RPBE start each run, seed its spins, and print the charges of r²SCAN+rVV10's orbitals, which they then hold still. Their energies and forces, of which VASP can warn, aren't used. HSE06's exact exchange is on VASP's coarser grid (PRECFOCK = Fast), which by an estimate puts about 1% of such cases off by 0.02 to 0.05 eV, or over 10% of a small value.", "search": "Paths were searched with the potential PET-MAD (PET-MAD-S 1.6, learned from r²SCAN without spin), with D3(BJ) added. From 2 choices of reacting atoms it relaxed 336 poses with the bonds half made, tried to climb from 54 of them to saddles, and drove the bonds from 30 other starts, and found 54 paths, repeats included. 4 of the lowest paths were then tried in DFT. A path, or another reaction altogether, may exist. Beside those counts, a second search from 40 new starts, with another learned potential, offered DFT one further path. The lowest product was also sought by a second search, from new starts.", "zero_point_terms": "They are harmonic, from the vibrations of 8 atoms at and around the reacting bonds, with all the others held. DFT's are from central differences of 0.03 Å, which soften the turning of an X–H, so that a free H₂'s or HF's reads up to about 200i cm⁻¹. "}, "known_errors": ["Against seven measured activation energies of eliminations from silanes, halodisilanes and germanes in the gas, r²SCAN+rVV10 with zero-point terms was off by 0.18 eV on average (8%), and missed our mark on the changes between like reactions (0.28 eV off, or about 100% of their mean size). On those molecules ωB97M-V (7%) and CCSD(T) (5%) met our marks. Taking SiF₂, SiCl₂, GeCl₂ or GeBr₂ out of a whole dimer on a perfect (100) terrace needed about twice the energy that their measured desorption temperatures imply (2.1 eV or 93% more, for an assumed prefactor of 10¹⁴ per second), which missed our mark, so a real face probably loses them by another route. These checks, and any counts of repeated searches, are from calculations in our DFT code, another code. The quickest 26 of 28 steps that were searched afresh in both codes had the same sort of outcome, though in one a search found only a part of the path. Their r²SCAN+rVV10 barriers and other energies differed by a mean 0.018 eV (under 2%), and by at most 0.05 eV but for two reaction energies (0.13 and 0.28 eV), whose searches probably found different products. The other 2 weren't compared.", "In a random 44 steps with a whole barrier, a harder search from another seed moved that by a mean 0.04 eV (3%), and lowered no highest saddle by over 0.05 eV, but in two it found only a barrier 0.3 or 0.5 eV (5 or 48%) higher. Of eight with a partial or stray path, it lowered one by 1.05 eV (75% of those barriers' mean). Of 11 with no barrier, it gave a saddle in one. ", "Energies are electronic ones, extrapolated to no smearing, with no zero-point, thermal or entropy terms and no spin–orbit coupling. They hold for this slab and coverage, and the slab's size wasn't varied for this case."], "reacting_bonds": {"mechanism_searched": "The reacting Si atom hands Cl to the Si atom below it, and leaves.", "where_the_product's_search_began": "directly", "bonds_to_form": ["Si46–Cl74"], "bonds_to_break": ["Si72–Cl74", "Si72–Si46"]}, "outcome": "No path for this step was found, so the barrier is unknown. The search ended thus: “What was to leave only moved into another bond.” The product is the lowest that a separate search with the potential found, relaxed by DFT.", "values": [{"quantity": "barrier", "definition": "No path was found.", "eV": null}, {"quantity": "reaction energy", "definition": "The energy of the products apart less that of the surface before the step. It's negative where the step releases energy. The surface after is the lowest of 2 relaxed forms.", "eV": {"r²SCAN+rVV10": 2.56, "HSE06-D3(BJ)": 2.65, "rev-vdW-DF2": 2.29, "RPBE": 1.79}, "agreement": "The slab's 3 methods with dispersion agree on the sign, and span 0.36 eV, or 14% of r²SCAN+rVV10's value. RPBE, without dispersion, has the same sign as r²SCAN+rVV10.", "zero_point_term_to_add_eV": {"r²SCAN+rVV10": -0.11}}], "states": {"about": "All of these are r²SCAN+rVV10's, unless a key names another method. An atom's number is its place in the cell, and a bonded neighbour is any atom within about 1.3 times the sum of the covalent radii, which at a saddle can be a mere contact. Energies count from the surface before the step, with any arriving gas far away. Stiff vibrations are the harmonic ones above 1300 cm⁻¹, of the atoms around the reacting bonds alone. A slab's gap and edges are those of the whole thin slab at its k-points, surface states and underside included, so they aren't the material's own. Those points omit Γ, so they can overstate even the slab's gap, and serve only to compare states. Where a molecule has no bound empty level, its LUMO is a state of its box. The dipole is the whole cell's, and is positive where its positive end is on top. Bader's charges are left out where their basins were doubtful, and on a slab with covalent bonds between like atoms, where their signs can mislead. Hirshfeld's are on another scale, and are usually several times smaller. ", "in_order": [{"state": "the surface before the step", "is": "a minimum", "energy_eV": 0.0, "lengths_Å": {"Si46–Cl74": 3.63, "Si72–Cl74": 2.05, "Si72–Si46": 2.34}, "stiff_vibrations_per_cm": [2220], "bonded_neighbours_Å": {"Si46": "Si72 2.34, Si37 2.35, Si43 2.35, Si45 2.35", "Si72": "H73 1.48, Cl75 2.05, Cl74 2.05, Si46 2.34", "Cl74": "Si72 2.05"}, "hirshfeld_charges_e": {"Si46": -0.01, "Si72": 0.26, "Cl74": -0.08}, "gap_eV": {"r²SCAN+rVV10": 1.43, "HSE06-D3(BJ)": 1.85}, "band_edges_from_the_vacuum_eV": {"r²SCAN+rVV10": {"highest_filled": -5.32, "lowest_empty": -3.88}, "HSE06-D3(BJ)": {"highest_filled": -5.6, "lowest_empty": -3.74}}, "dipole_e_Å": -0.16}, {"state": "the surface after the step", "is": "a minimum", "lengths_Å": {"Si46–Cl74": 2.09}, "bonded_neighbours_Å": {"Si46": "Cl74 2.09, Si37 2.34, Si45 2.34, Si43 2.35", "Cl74": "Si46 2.09"}, "hirshfeld_charges_e": {"Si46": 0.09, "Cl74": -0.1}, "gap_eV": {"r²SCAN+rVV10": 1.43, "HSE06-D3(BJ)": 1.85}, "band_edges_from_the_vacuum_eV": {"r²SCAN+rVV10": {"highest_filled": -5.25, "lowest_empty": -3.83}, "HSE06-D3(BJ)": {"highest_filled": -5.5, "lowest_empty": -3.65}}, "dipole_e_Å": -0.13}, {"state": "the leaving gas", "is": "a molecule of SiHCl", "stiff_vibrations_per_cm": [1998], "bonded_neighbours_Å": {"Si72": "H73 1.53, Cl75 2.08"}, "hirshfeld_charges_e": {"Si72": 0.24}, "homo_lumo_gap_eV": {"r²SCAN+rVV10": 2.43, "HSE06-D3(BJ)": 3.25}}]}, "structures": {"about": "Positions in Å of the reacting groups and the atoms that hold them, with the vacuum along +z. The minima and saddles are r²SCAN+rVV10's. The slab is periodic in its plane, so two bonded atoms may be printed a cell apart.", "the surface before the step": "Si37 5.78 5.55 13.79; Si43 1.92 5.55 13.77; Si45 3.85 2.21 13.77; Si46 3.85 4.44 14.52; Si72 3.69 4.35 16.85; H73 2.46 3.66 17.31; Cl74 5.28 3.35 17.68; Cl75 3.65 6.23 17.68", "the surface after the step": "Si37 5.78 5.55 13.76; Si43 1.92 5.55 13.76; Si45 3.85 2.21 13.76; Si46 3.85 4.44 14.49; Cl74 3.86 4.44 16.58"}, "run_times": ["relaxations with the learned potential PET-MAD and D3(BJ) (75 atoms): 35 s on 8 vCPUs (AMD EPYC).", "r²SCAN+rVV10 relaxation in VASP, with the learned potential PET-MAD choosing the steps, 4 runs (75 atoms): 271 to 398 s each on 16 vCPUs (AMD EPYC, Intel Xeon).", "r²SCAN+rVV10 single point in VASP, after a rough start in RPBE, 8 runs (72 to 75 atoms): 238 to 784 s each on 32 vCPUs (AMD EPYC, Intel Xeon).", "search for the step's paths with the learned potential PET-MAD and D3(BJ), 2 runs (75 atoms): 1,533 to 2,241 s each on 16 vCPUs (AMD EPYC).", "starts for a second search with the learned potential PET-MAD and D3(BJ), 2 runs (75 atoms): 175 to 264 s each on 8 vCPUs (AMD EPYC, Intel Xeon).", "searches for saddles and their ends with a learned potential, and not DFT, 2 runs (75 atoms): 81 to 84 s each on one shared H100.", "single points on a second search's paths with the learned potential PET-MAD and D3(BJ), 2 runs (75 atoms): 31 s each on 4 vCPUs (AMD EPYC, Intel Xeon).", "r²SCAN+rVV10 relaxation in VASP, with the learned potential PET-MAD choosing the steps, 4 runs (72 to 75 atoms): 194 to 322 s each on 32 vCPUs (AMD EPYC, Intel Xeon).", "r²SCAN+rVV10 search for saddles and their ends in VASP, with the learned potential PET-MAD choosing the steps, 2 runs (75 atoms): 19,477 to 19,910 s each on 32 vCPUs (AMD EPYC, Intel Xeon).", "search for the lowest product with the learned potential PET-MAD and D3(BJ) (75 atoms): 90 s on 16 vCPUs (AMD EPYC).", "first guesses at the step's saddles with the learned potential PET-MAD and D3(BJ) (75 atoms): 239 s on 16 vCPUs (AMD EPYC).", "relaxations with a learned potential, and not DFT (72 atoms): 5 s on one shared H100.", "checks of the proposed structures with the learned potential PET-MAD and D3(BJ) (75 atoms): 30 s on 8 vCPUs (AMD EPYC).", "r²SCAN+rVV10 relaxation of a molecule in VASP, with the learned potential PET-MAD choosing the steps (3 atoms): 90 s on 8 vCPUs (Intel Xeon).", "r²SCAN+rVV10 single point of a molecule in VASP, after a rough start in RPBE (3 atoms): 173 s on 8 vCPUs (AMD EPYC).", "rev-vdW-DF2 single point of a molecule in VASP, after a rough start in RPBE (3 atoms): 71 s on 8 vCPUs (AMD EPYC).", "RPBE single point of a molecule in VASP, after a rough start in RPBE (3 atoms): 62 s on 8 vCPUs (Intel Xeon).", "HSE06-D3(BJ) single point of a molecule in VASP, after a rough start in RPBE (3 atoms): 78 s on 8 vCPUs (AMD EPYC).", "rev-vdW-DF2 single point in VASP, after a rough start in RPBE, 2 runs (72 to 75 atoms): 142 to 240 s each on 16 vCPUs (AMD EPYC, Intel Xeon).", "RPBE single point in VASP, after a rough start in RPBE, 2 runs (72 to 75 atoms): 117 to 242 s each on 16 vCPUs (AMD EPYC).", "HSE06-D3(BJ) single point in VASP, after a rough start in RPBE, 2 runs (72 to 75 atoms): 1,029 to 1,065 s each on 32 vCPUs (AMD EPYC).", "r²SCAN+rVV10 force constants by finite differences in VASP, 2 runs (72 to 75 atoms): 2,910 to 5,059 s each on 32 vCPUs (AMD EPYC).", "r²SCAN+rVV10 force constants by finite differences in VASP (3 atoms): 562 s on 8 vCPUs (Intel Xeon)."]}